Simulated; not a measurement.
{"material": "amorphous Ta₅₀Ti₃₀Nb₂₀ oxide", "nominal_atomic_percent": {"Nb": 5.97, "O": 70.15, "Ta": 14.93, "Ti": 8.96}, "how_its_cells_were_made": "The learned potential PET-MAD-S 1.6 cooled 6 melts of about 100 atoms (starting temperature 3700 to 4300 K) at 82 to 95 K/ps, with its pressure corrected to DFT's, to 45% of their starting temperature, and then to 300 K in a few ps. VASP, in r²SCAN+rVV10 without spin, then relaxed each glass's atoms and volume at 0 K. Springs kept the hot anions from pairing. So fast a quench leaves more disorder than a real glass has, and the composition may really crystallise or unmix.", "cell": "Number 3 of 6. One cell's values scatter about the glass's.", "atoms_in_the_cell": {"Nb": 6, "O": 68, "Ta": 14, "Ti": 9}, "structure": {"method": "A learned potential's quench, last relaxed in r²SCAN+rVV10 by our DFT code.", "cubic_cell_side_angstrom": 11.263, "positions_angstrom": {"Nb": [[5.08, 3.34, 2.26], [5.01, 9.35, 4.18], [4.13, 1.98, 10.23], [3.97, 7.56, 9.82], [0.86, 2.35, 6.95], [6.52, 9.52, 8.7]], "O": [[11.09, 6.07, 8.79], [10.08, 0.63, 3.27], [6.35, 5.91, 6.43], [2.79, 7.58, 6.52], [4.02, 7.99, 0.43], [4.25, 10.74, 2.86], [5.77, 11.16, 8.17], [7.98, 4.41, 4.42], [0.95, 8.21, 0.08], [9.72, 10.66, 5.66], [11.1, 2.83, 1.03], [1.62, 11.02, 10.91], [8.08, 5.11, 0.51], [8.35, 7.84, 5.91], [9.89, 6.63, 10.99], [9.26, 9.07, 3.77], [5.83, 9.57, 10.53], [0.93, 0.88, 8.22], [9.11, 3.51, 2.15], [9.75, 6.06, 2.26], [6.78, 10.22, 4.46], [4.86, 2.41, 8.66], [3.39, 0.45, 9.16], [7.61, 1.24, 5.66], [7.97, 9.8, 7.45], [5.3, 8.13, 2.76], [0.37, 8.66, 4.95], [9.42, 5.42, 6.58], [4.34, 6.08, 8.48], [2.86, 10.6, 7.12], [9.87, 3.95, 10.2], [2.48, 6.42, 10.04], [7.84, 6.75, 3.66], [4.87, 11.07, 5.66], [5.12, 8.04, 5.46], [0.63, 5.23, 0.45], [6.19, 4.78, 2.33], [8.19, 5.58, 8.98], [2.86, 2.13, 6.96], [2.12, 1.21, 1.89], [3.05, 9.48, 4.51], [5.34, 0.87, 11.17], [3.88, 4.97, 5.9], [3.72, 3.83, 3.42], [2.94, 9.0, 9.33], [7.64, 7.61, 1.17], [1.15, 11.04, 4.91], [9.6, 0.42, 8.14], [0.26, 3.66, 8.02], [8.02, 1.14, 1.09], [10.64, 1.89, 5.93], [8.17, 8.38, 9.54], [10.7, 0.48, 0.62], [0.79, 9.38, 7.65], [9.89, 9.05, 1.26], [5.93, 1.92, 3.15], [5.3, 8.27, 8.13], [3.07, 1.47, 4.32], [10.93, 9.94, 9.85], [5.07, 2.22, 5.91], [6.62, 10.04, 1.56], [1.53, 3.48, 5.44], [6.02, 6.98, 10.64], [0.95, 10.15, 2.42], [8.87, 3.03, 7.7], [4.52, 3.25, 0.51], [2.25, 2.42, 10.54], [7.98, 10.88, 10.03]], "Ta": [[0.21, 9.84, 0.66], [9.78, 4.63, 8.32], [4.49, 6.56, 6.71], [7.97, 6.02, 5.56], [0.62, 6.56, 10.43], [10.03, 4.62, 0.66], [1.8, 9.12, 6.04], [2.51, 11.24, 3.38], [3.35, 3.22, 5.26], [7.97, 6.65, 10.48], [5.83, 8.38, 0.94], [1.68, 10.55, 8.93], [4.26, 0.73, 7.3], [9.66, 1.62, 1.81]], "Ti": [[10.83, 10.27, 4.26], [9.06, 7.8, 2.39], [1.18, 1.55, 0.42], [7.99, 5.07, 2.75], [8.27, 9.56, 5.43], [9.08, 1.49, 6.78], [6.86, 11.22, 0.23], [9.31, 10.16, 9.02], [6.08, 1.04, 4.83]]}}, "density": {"method": "The volume that VASP's r²SCAN+rVV10 gave after the learned potential's quench.", "known_error": "It was 4% from the measured density (root mean square) in 45 oxide glasses and dense films.", "g_per_cm3": 5.36}, "thermal_conductivity": {"method": "Calculated by the harmonic theory of Allen and Feldman, in r²SCAN+rVV10 without spin, by our plane-wave PAW DFT code. That relaxed the cell's atoms again at its volume, to 0.003 eV/Å, and found its force constants by perturbation theory, at 500 eV and Γ. They were interpolated to 4×4×4 wavevectors, with the long-ranged forces of the Born charges. A mode's diffusivity sums its couplings to the others by the heat flux, and we gave that sum's delta function a Gaussian's standard deviation of 1.2 meV, which is four spacings of the lower half of the modes. The modes have Bose–Einstein statistics, and the structure is frozen at every temperature. Anharmonicity, the long free paths of sound waves, any electrons' heat and a film's interfaces are left out.", "known_error": "It usually reads low, and it failed its check on films. For about 55 bulk oxide glasses at room temperature, it gave a median 0.8 of the measured value, and 0.65 to 1.1 for eight in ten. About a quarter of those were measured as diffusivities, which we multiplied by our own heat capacities. For 19 oxide and nitride films the median was 0.8 too, but that range was 0.5 to 1.6, and it predicted the changes between one laboratory's films no better than assuming none. In–Zn and In–Ga–Zn oxides read 0.45 to 0.75, and no oxide of Hf or Zr could be checked. Other temperatures are nearly unchecked, and the cold values can be much lower still, as Si₃N₄'s was at 100 K.", "at_300_k_w_per_m_k": 0.659, "along_x_y_and_z_at_300_k_w_per_m_k": [0.671, 0.645, 0.661], "by_temperature_w_per_m_k": {"100 K": 0.325, "150 K": 0.451, "200 K": 0.542, "250 K": 0.609, "300 K": 0.659, "400 K": 0.724, "500 K": 0.762, "600 K": 0.786}}, "dielectric_response": {"method": "Perturbation theory in r²SCAN+rVV10 by our DFT code, on a shifted 2×2×2 mesh, with the ions' part from the harmonic modes at Γ. One soft mode can dominate that part in a cell.", "known_error": "These weren't themselves checked against measurements. In 356 oxide cells both constants were a median 2% above those of a method in VASP, whose static constant erred by about 25% against measured oxides. That one was 1.6 to 1.8 times too high for five of nine films with much La or Zr, and only 0.4 to 0.6 of the four highest measured constants, those of Nb₂O₅, SrTa₂O₆, LaLuO₃ and a bismuth borate.", "electronic_dielectric_constant": 4.26, "static_dielectric_constant": 19.9, "mean_born_charges_e": {"Nb": 5.87, "O": -2.49, "Ta": 6.31, "Ti": 5.06}}, "run_times": ["r²SCAN+rVV10 relaxation, perturbation theory with a field and Allen–Feldman sums in our DFT code (97 atoms): 592 s on 16 vCPUs (AMD EPYC)."]}